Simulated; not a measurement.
{"formula": "Gd2HfS5", "space_group": "Pnma", "property": "effective masses", "method": {"name": "r²SCAN without spin–orbit coupling or phonons, as the bare bands' conductivity masses, averaged over each edge's carriers at 300 K", "program": "The DFT code and BoltzTraP2 26.3.1", "known_error": "We have no test on magnets, whose masses depend strongly on the functional."}, "notes": ["A carrier's mass is the harmonic mean over directions.", "The distance to the next band is the least at one k-point, among the states within 0.1 eV of the edge.", "Spin–orbit coupling on its heavy atoms can change the masses markedly.", "The moments are held in their order, which a real crystal may have lost at 300 K. Another order, even of nearly the same energy, can halve or double a heavy mass.", "The remaining notes are on the crystal's structure and ground state.", "The gap in r²SCAN is typically 20 to 30% too narrow, by our tests.", "r²SCAN can choose the wrong magnetic order, or give one to a crystal that really has none."], "values": {"electron_mass_mₑ": 0.88, "electron_masses_by_direction_mₑ": {"along b": 0.6, "along c": 1.0, "along a": 1.3}, "electron_density_of_states_mass_mₑ": 0.88, "effective_density_of_conduction_states_at_300_K_per_cm3": 2.1e+19, "conduction_bottom_at": "Γ", "distance_to_the_next_conduction_band_of_its_spin_eV": 0.25, "hole_mass_mₑ": 0.69, "hole_masses_by_direction_mₑ": {"along c": 0.49, "along b": 0.76, "along a": 1.0}, "hole_density_of_states_mass_mₑ": 0.66, "effective_density_of_valence_states_at_300_K_per_cm3": 1.3e+19, "valence_top_at": "Γ", "distance_to_the_next_valence_band_of_its_spin_eV": 0.15}, "structure": {"cell": {"a": 11.547, "b": 7.815, "c": 7.293}, "sites": [["Gd", "8d", 0.1778, 0.002, 0.0261], ["Hf", "4c", 0.4939, 0.25, 0.0744], ["S", "4c", 0.2067, 0.25, 0.3147], ["S", "4c", 0.318, 0.25, 0.837], ["S", "4c", 0.4959, 0.25, 0.4457], ["S", "8d", 0.0904, 0.0356, 0.662]], "relaxed_in": "r²SCAN", "starting_structure": "a calculated one from the Materials Project"}, "ground_state": {"method": "r²SCAN", "program": "dft", "energy_above_hull_meV_per_atom": 0, "magnetic_order": "antiferromagnetic"}, "run_times": {"this_property": ["r²SCAN single point with band energies, 8 runs (32 atoms, 72 k-points, spin-polarised): from 71 s (bands at 24 k-points) to 5.8 min (bands at 239 k-points) on 16 vCPUs (AMD EPYC), summing to 35 min.", "BoltzTraP2, band interpolation and Boltzmann transport (32 atoms, 10 bands, 438 irreducible k-points): 11 s on 4 vCPUs (AMD EPYC).", "Together these used 9.2 vCPU-hours."]}}